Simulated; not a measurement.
{"formula": "C38H24Co2N6O10", "space_group": "P-1", "property": "refractive index and optical absorption", "method": {"name": "r²SCAN+rVV10 by independent particles, moved to HSE06's gap, without excitons, local fields, phonons or spin–orbit coupling", "program": "dft", "known_error": "We have no test on magnets, and in our tests on 54 other crystals with direct gaps over 1.2 eV, it missed the refractive index measured below the gap by 3% on average."}, "notes": ["In a magnet one shift for all transitions is crude, and those within an ion's own shell, which colour many such crystals, are missing. Local fields would lower the index and the absorption most for light polarised perpendicular to its layers. In our tests on four layered semiconductors, that index less the one within the layers was 0.2 to 0.6 too high, so a large birefringence may be half the real one, and a small one many times too small or of the wrong sign.", "The onsets share the error of HSE06's gap. In our tests on 44 magnetic insulators of 3d metals, HSE06 missed the measured gap, mostly an edge of absorption, by 0.7 eV on average, and was usually too wide.", "Coordinates of k are in the reciprocal axes of the conventional cell.", "The remaining notes are on the crystal's structure and ground state.", "Without a U, the gap in r²SCAN+rVV10 of a compound with moments on an open d shell can be several times too narrow.", "r²SCAN+rVV10 can choose the wrong magnetic order, or give one to a crystal that really has none."], "caution": "The crystal's structure or ground state is in some doubt; see the notes after the results.", "structure": {"cell": {"a": 7.305, "b": 9.62, "c": 11.879, "alpha": 106.01, "beta": 103.98, "gamma": 90.88}, "sites": [["N", "2i", 0.1599, 0.2811, 0.2417], ["N", "2i", 0.211, 0.8464, 0.5451], ["N", "2i", 0.3101, 0.9032, 0.0537], ["H", "2i", 0.0257, 0.5929, 0.468], ["H", "2i", 0.1377, 0.9661, 0.3574], ["H", "2i", 0.1018, 0.1666, 0.3539], ["H", "2i", 0.1928, 0.4107, 0.9015], ["H", "2i", 0.2197, 0.7791, 0.5992], ["H", "2i", 0.2406, 0.4092, 0.1457], ["H", "2i", 0.3003, 0.6958, 0.0707], ["H", "2i", 0.3359, 0.3063, 0.534], ["H", "2i", 0.3457, 0.1155, 0.0523], ["H", "2i", 0.4231, 0.8021, 0.7499], ["H", "2i", 0.4814, 0.5654, 0.3192], ["H", "2i", 0.4714, 0.2369, 0.7241], ["Co", "2i", 0.0734, 0.8244, 0.9022], ["C", "2i", 0.0075, 0.6485, 0.3988], ["C", "2i", 0.0356, 0.2124, 0.7801], ["C", "2i", 0.0557, 0.1353, 0.8749], ["C", "2i", 0.0708, 0.8586, 0.3371], ["C", "2i", 0.0977, 0.4221, 0.7182], ["C", "2i", 0.0971, 0.7876, 0.4269], ["C", "2i", 0.1157, 0.3543, 0.8095], ["C", "2i", 0.1769, 0.5756, 0.7437], ["C", "2i", 0.1896, 0.2556, 0.3496], ["C", "2i", 0.2665, 0.3916, 0.2343], ["C", "2i", 0.3078, 0.98, 0.5918], ["C", "2i", 0.3218, 0.3373, 0.4519], ["C", "2i", 0.3646, 0.8058, 0.1148], ["C", "2i", 0.3903, 0.0394, 0.1035], ["C", "2i", 0.4007, 0.4788, 0.3325], ["C", "2i", 0.4313, 0.0141, 0.7185], ["C", "2i", 0.4306, 0.4541, 0.446], ["C", "2i", 0.4803, 0.9147, 0.784], ["C", "2i", 0.4908, 0.8428, 0.2275], ["O", "2i", 0.0574, 0.9991, 0.843], ["O", "2i", 0.0679, 0.2117, 0.9826], ["O", "2i", 0.1946, 0.6195, 0.6575], ["O", "2i", 0.2162, 0.6544, 0.8544], ["O", "2i", 0.3007, 0.0709, 0.5363]], "relaxed_in": "r²SCAN+rVV10", "starting_structure": "a measured one from the Crystallography Open Database"}, "values": {"refractive_index_at_long_wavelengths": 1.82, "electronic_permittivity": 3.34, "refractive_index_at_589_nm": 1.87, "refractive_index_at_589_nm_by_polarisation": {"at 25° from a": 1.56, "at 30° from b": 1.95, "at 55° from c": 2.1}, "birefringence_at_long_wavelengths": 0.468, "birefringence_at_589_nm": 0.539, "abbe_number": 18, "onset_of_direct_absorption_at_1_per_μm_eV": 3.35, "onset_above_band_gap_eV": 0.02, "onset_of_direct_absorption_at_10_per_μm_eV": 4.38, "direct_absorption_at_589_nm_per_μm": 0, "efficiency_of_an_ideal_solar_cell_0.5_μm_thick_by_direct_absorption_percent": 2.0}, "ground_state": {"method": "r²SCAN+rVV10", "program": "dft", "energy_above_hull_meV_per_atom": 208, "magnetic_order": "ferromagnetic", "kind_of_order_is_decided_in_this_method": false}, "notes_on_the_results": {"notes": ["Every transition is moved up by 1.62 eV, which makes the least direct gap 3.35 eV, as in HSE06. That is also its band gap, to within 0.02 eV.", "The transition across r²SCAN+rVV10's least direct gap, at a point near k = (0.29, −0.13, 0.28), is weak: its Kane energy 2|p|²/m is 0.11 eV, as a mean over polarisations. The first transition at that point whose mean Kane energy is 1 eV or more lies 1.84 eV higher.", "Some polarisation reaches 1 per μm at 3.35 eV, and at 3.62 eV all of them do, a spread of 0.28 eV. The first polarisation lies at 59° from c and the last at 31° from c, 89° apart.", "Up to 10 eV, the mean ε₂, smoothed by 0.1 eV, has peaks of 0.67 at 3.7 eV, 3.2 at 5.8 eV, 3.7 at 6.4 eV and 3.2 at 7.1 eV.", "The mean indices, the absorption, its onsets and the efficiency are from n and k averaged over the three principal polarisations, whose permittivities are the eigenvalues of the complex tensor. The electronic permittivity is the mean of those eigenvalues in the static limit, and so needn't be the mean index squared.", "The remaining notes are on the crystal's structure and ground state.", "The magnetic order is undecided, since the lowest states are too close to rank with confidence.", "The gap depends on the order: in r²SCAN+rVV10 and on the same k-points, another state, with opposed spins and no net moment, has a gap that is 0.05 eV wider."]}, "run_times": {"this_property": ["HSE06 single point with band energies (80 atoms, 12 k-points, bands at 9 k-points, spin-polarised): 2.1 min on 32 vCPUs (AMD EPYC).", "r²SCAN+rVV10 single point with independent-particle optics (80 atoms, 60 k-points, 353 bands, k·p interpolation between the k-points, spin-polarised): 4.4 min on 16 vCPUs (AMD EPYC).", "r²SCAN+rVV10 single point with independent-particle optics (80 atoms, 60 k-points, 1 k-point for the optics, 113 empty bands, spin-polarised): 5.1 min on 16 vCPUs (AMD EPYC).", "Together these used 3.7 vCPU-hours."]}}